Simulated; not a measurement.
{"property": "hyperfine couplings of a paramagnetic defect, as ESR and ENDOR would see them", "host": "β-Ga₂O₃", "formula": "Ga2O3", "defect": "Be on a site of Ga next to Hf on a site of Ga", "symbol": "Be_Ga–Hf_Ga", "charge": 1, "spin_S": "1/2", "lies_on": "site 1 of Ga's 2 kinds (4 O at a mean 1.84 Å in the crystal) and site 2 of Ga's 2 kinds (6 O at a mean 2.00 Å in the crystal)", "method": "Every coupling is calculated by DFT, and not measured, in the plane-wave PAW program VASP 6.6.1 (a patched build), with the tensors as in Szász, Hornos, Marsman and Gali (Phys. Rev. B 88, 075202). Each is under its method's name: the screened hybrid HSE06; DD-PBE0, an unscreened hybrid with a share of 1/ε∞ = 0.265 of exact exchange (with ε∞ from r²SCAN in our DFT code); the meta-GGA r²SCAN; or the GGA PBEsol. With less exact exchange a trapped carrier tends to spread further. The cell has 170 sites, on r²SCAN's lattice from our DFT code, with the Γ point alone, a cutoff of 405 eV and the PAW files Be_sv, Ga_d_GW, Hf_sv and O. The starting structure and the spin came from an earlier search over sites, shapes and spins, in r²SCAN and HSE06 in our DFT code. HSE06 relaxed it at that spin, aiming at forces under 0.05 eV/Å. Each method was then made self-consistent at that one structure and spin, from HSE06's orbitals. The contact term includes VASP's perturbative term for the core's polarisation at O, which VASP finds with a GGA's potential in every method. It leaves out the frozen core's polarisation at Ga and Hf. No quadrupole coupling is given for Hf, as the field gradient there depends too much on the PAW file or on spin–orbit coupling. The calculation is scalar-relativistic, with no spin–orbit coupling, and so has no g shift and no orbital term. It has no vibrations either. Nuclear spins, moments and abundances are from EasySpin's table, after Stone (IAEA INDC(NDS)-0658 and 0650).", "lab_check": "For nuclei other than transition-metal guests' own, the method passed its check against 73 measured couplings of 45 centres: HSE06's median error in a coupling's size was 7%, with 65 within 30%. DD-PBE0's was 7%, r²SCAN's 10% and PBEsol's 19%. HSE06's median error in 16 measured quadrupole couplings' sizes was 8%, and 58 of 71 centres had the point group of their source's model. Signs weren't checked, and many of the measured values were read from abstracts or from others' tables. Another 8 measured centres have no finished calculation.", "known_error": "In tests in HSE06 on a few centres, the largest coupling of the atom with the most spin changed by up to 7% in a cell twice as large (5 centres, in SiC, AlN, Si₃N₄ and HfO₂), by up to 3% with a higher cutoff and finer grids (9 centres), and by under 1% when relaxed further (10). In the first two of those tests, weaker couplings changed by up to 11% and 6%. All of those were at the Γ point. For five more centres in smaller cells of InGaZnO₄, In₂O₃ and ZnO, three of them at a mean-value point, the higher cutoff and finer grids changed none by over 4%. In narrower gaps the spin reaches further, and the errors are larger: for Se⁺ in Si, in PBEsol, 512 sites on a mesh changed the nearest Si's coupling by about 20%, and a weaker one by over a factor of two. Each PAW file was tested on a few small radicals or free ions, against all-electron X2C in PySCF in the same functional, with the coupling's operator by our own code. Each isotope below has VASP's error in a for the worst test with s-like spin, and for the worst with pure p or d spin, whose a comes from polarisation alone, where there was such a test. Those errors are percentages of the all-electron HSE06 value, and a positive one lies on the side away from zero. With p or d spin, much of r²SCAN's and PBEsol's difference from HSE06 in a is this error in the core's treatment, so b and the atoms' spins compare the functionals more fairly. The field gradients weren't tested in that way. Quadrupole couplings of B, Zn, Ga, Ge and In may be somewhat off. Searching 61 defects again, with three times the random moves, found a lower state at 7 of their 183 stable charges (4%).", "definitions": "Couplings are for H = S·A·I, with the state's whole spin S, and include the sign of the isotope's magnetic moment. The isotropic part a is the contact term. The axial part b is half of the dipolar principal value of largest size, so an axial tensor has a + 2b along its axis and a − b across it. At g = 2, 28.0 MHz splits a line by 1 mT. Vzz is the electric field gradient's principal value of largest size, and η is |Vxx − Vyy|/|Vzz|. In the methods other than HSE06, b and Vzz are from the principal values whose axes lie nearest to HSE06's. An atom's spin is the net spin, in electrons, of all the space that is nearer to it than to any other atom, so a vacancy's is shared among its neighbours. The parts by angular momentum are those within its PAW sphere, which misses much of a diffuse orbital and can take in some of a neighbour's. Places are in Å from the defect's middle. They and the axes are in the Cartesian frame of the primitive cell below. A small v is a vacancy.", "notes": ["The quadrupole coupling of Be may be somewhat too large, through its PAW file.", "In r²SCAN the a of Be is a little rough. "], "structure_in_HSE06": {"in_words": "One Be lies on a 4-fold site of Ga, with 4 O at 1.60 to 1.87 Å. One Hf lies on a 6-fold site of Ga, with 6 O at 2.02 to 2.13 Å. Those two atoms are 3.28 Å apart.", "atoms_as_element_x_y_z_spin": ["Be 0.77 0.75 -1.24 -0.01", "Hf -0.77 -0.75 1.24 0.00", "O 1.62 2.10 -1.17 0.02", "O 1.60 -0.63 -1.15 0.02", "O -0.57 0.76 -0.23 0.00", "O 0.32 0.74 -3.06 0.91", "O -1.15 0.82 2.46 0.00", "O 1.21 -0.78 1.62 0.00", "O -1.14 -2.36 2.44 0.00", "O -2.76 -0.77 0.55 0.00", "O -0.65 -2.31 -0.21 0.00"]}, "spin_on_all_atoms_by_element": {"HSE06": {"Be": -0.01, "Ga": -0.01, "Hf": 0.0, "O": 1.02}, "DD-PBE0": {"Be": -0.01, "Ga": -0.01, "Hf": 0.0, "O": 1.02}, "r²SCAN": {"Be": -0.01, "Ga": -0.02, "Hf": 0.0, "O": 1.03}, "PBEsol": {"Be": -0.01, "Ga": -0.01, "Hf": 0.0, "O": 1.02}}, "isotopes": {"⁹Be": {"I": "3/2", "γ/2π_MHz/T": -5.983, "Q_barn": 0.0529, "natural_abundance_percent": 100.0, "tests_on_radicals": {"with s-like spin": {"all_electron_a_in_HSE06_MHz": -180, "VASP's_error_percent": {"HSE06": 0, "r²SCAN": -8, "PBEsol": 1}}, "VASP's_error_in_b_in_HSE06_percent": -4}}, "¹⁷⁷Hf": {"I": "7/2", "γ/2π_MHz/T": 1.728, "Q_barn": 3.37, "natural_abundance_percent": 18.6, "tests_on_radicals": {"with pure d spin": "none", "with s-like spin": {"all_electron_a_in_HSE06_MHz": 511, "VASP's_error_percent": {"HSE06": 10, "r²SCAN": 10, "PBEsol": 12}}, "VASP's_error_in_b_in_HSE06_percent": -7}}, "¹⁷O": {"I": "5/2", "γ/2π_MHz/T": -5.774, "Q_barn": -0.0256, "natural_abundance_percent": 0.038, "tests_on_radicals": {"with s-like spin": {"all_electron_a_in_HSE06_MHz": -275, "VASP's_error_percent": {"HSE06": 3, "r²SCAN": 15, "PBEsol": 6}}, "with pure p spin": {"all_electron_a_in_HSE06_MHz": -58.8, "VASP's_error_percent": {"HSE06": 5, "r²SCAN": 69, "PBEsol": 19}}, "VASP's_error_in_b_in_HSE06_percent": 2}}, "⁶⁹Ga": {"I": "3/2", "γ/2π_MHz/T": 10.248, "Q_barn": 0.171, "natural_abundance_percent": 60.108, "tests_on_radicals": {"with s-like spin": {"all_electron_a_in_HSE06_MHz": 1783, "VASP's_error_percent": {"HSE06": -1, "r²SCAN": -3, "PBEsol": 0}}, "with pure p spin": {"all_electron_a_in_HSE06_MHz": -310, "VASP's_error_percent": {"HSE06": 22, "r²SCAN": 31, "PBEsol": 5}}, "VASP's_error_in_b_in_HSE06_percent": -2}}}, "about_the_shells": "No symmetry was imposed on the runs. The approximate point group has those of the crystal's operations that keep the nearby atoms within 0.07 Å (0.2 Å in a flexible network, if its bonds match), and the main spins and their couplings within 15%, in HSE06 or on a mesh if one was run. Spins and tensors are averaged over it, since the supercell and its k-point often have less symmetry than the defect. Where they split like nuclei by more than that, the group found is too low. A shell is the nuclei of one element that lie about as far from the defect's middle and whose principal values match within about 5% of the largest, by symmetry or by chance. Its values are their mean, and its place, neighbours and axis are those of one of them. Only the defect's own atoms, those with the most spin and the most strongly coupled are given, and none that lies nearly as close to the defect's image in the next cell. The values are for one frozen structure, whose spin can be gathered on fewer atoms than ESR finds. A real centre that hops or tunnels between like distortions shows their average, and one on another of the host's sites may differ.", "approximate_point_group": "C1", "shells": [{"nucleus": "⁹Be", "count": 1, "role": "the defect's own", "place_Å": "0.77 0.75 -1.24", "from_the_nearest_atom_with_the_most_spin_Å": 1.87, "neighbours": "4 O at 1.60 to 1.87 Å", "spin_on_each_atom": {"HSE06": -0.006, "DD-PBE0": -0.006, "r²SCAN": -0.009, "PBEsol": -0.007}, "spin_in_its_sphere_in_HSE06": {"s": -0.002, "p": -0.005}, "isotropic_a_MHz": {"HSE06": 2.75, "DD-PBE0": 2.71, "r²SCAN": 3.31, "PBEsol": 2.59}, "axial_b_MHz": {"HSE06": -1.19, "DD-PBE0": -1.21, "r²SCAN": -1.04, "PBEsol": -0.77}, "principal_values_in_HSE06_MHz": [3.99, 3.9, 0.37], "axis_of_b_in_HSE06": "0.18 0.01 0.98", "quadrupole_coupling_eQVzz/h_MHz": {"HSE06": 1.0, "DD-PBE0": 1.0, "r²SCAN": 0.9, "PBEsol": 0.8}, "η_in_HSE06": 0.41}, {"nucleus": "¹⁷⁷Hf", "count": 1, "role": "the defect's own", "place_Å": "-0.77 -0.75 1.24", "from_the_nearest_atom_with_the_most_spin_Å": 4.68, "neighbours": "6 O at 2.02 to 2.13 Å", "spin_on_each_atom": {"HSE06": 0.0, "DD-PBE0": 0.0, "r²SCAN": 0.0, "PBEsol": 0.0}, "isotropic_a_MHz": {"HSE06": 0.04, "DD-PBE0": 0.04, "r²SCAN": 0.06, "PBEsol": 0.04}, "axial_b_MHz": {"HSE06": 0.04, "DD-PBE0": 0.04, "r²SCAN": 0.04, "PBEsol": 0.03}, "principal_values_in_HSE06_MHz": [0.12, -0.01, 0.01]}, {"nucleus": "¹⁷O", "count": 1, "role": "the one with the most spin in HSE06", "place_Å": "0.32 0.74 -3.06", "neighbours": "1 Be at 1.87 Å and 2 Ga at 2.11 Å", "spin_on_each_atom": {"HSE06": 0.914, "DD-PBE0": 0.921, "r²SCAN": 0.838, "PBEsol": 0.663}, "spin_in_its_sphere_in_HSE06": {"s": 0.013, "p": 0.722}, "isotropic_a_MHz": {"HSE06": -52.6, "DD-PBE0": -54.0, "r²SCAN": -102, "PBEsol": -26.9}, "core's_part_of_a_in_HSE06_MHz": 114, "axial_b_MHz": {"HSE06": -133, "DD-PBE0": -134, "r²SCAN": -124, "PBEsol": -96.0}, "principal_values_in_HSE06_MHz": [-319, 81.1, 80.1], "axis_of_b_in_HSE06": "1.00 0.01 0.03", "quadrupole_coupling_eQVzz/h_MHz": {"HSE06": -14.2, "DD-PBE0": -14.4, "r²SCAN": -12.7, "PBEsol": -8.63}, "η_in_HSE06": 0.08}, {"nucleus": "⁶⁹Ga", "count": 1, "place_Å": "0.59 -0.83 -4.44", "from_the_nearest_atom_with_the_most_spin_Å": 2.11, "neighbours": "6 O at 1.92 to 2.11 Å", "spin_on_each_atom": {"HSE06": -0.006, "DD-PBE0": -0.006, "r²SCAN": -0.007, "PBEsol": -0.006}, "spin_in_its_sphere_in_HSE06": {"s": -0.003, "p": -0.006, "d": -0.001}, "isotropic_a_MHz": {"HSE06": -45.8, "DD-PBE0": -45.3, "r²SCAN": -46.7, "PBEsol": -50.2}, "axial_b_MHz": {"HSE06": -0.8, "DD-PBE0": -0.81, "r²SCAN": -1.12, "PBEsol": -0.9}, "principal_values_in_HSE06_MHz": [-47.4, -45.2, -44.8], "axis_of_b_in_HSE06": "-0.20 0.70 0.69", "quadrupole_coupling_eQVzz/h_MHz": {"HSE06": 22.0, "DD-PBE0": 22.3, "r²SCAN": 20.1, "PBEsol": 17.5}, "η_in_HSE06": 0.22}, {"nucleus": "⁶⁹Ga", "count": 1, "place_Å": "0.59 2.31 -4.44", "from_the_nearest_atom_with_the_most_spin_Å": 2.11, "neighbours": "6 O at 1.91 to 2.11 Å", "spin_on_each_atom": {"HSE06": -0.006, "DD-PBE0": -0.006, "r²SCAN": -0.007, "PBEsol": -0.006}, "spin_in_its_sphere_in_HSE06": {"s": -0.003, "p": -0.006, "d": -0.001}, "isotropic_a_MHz": {"HSE06": -45.4, "DD-PBE0": -44.9, "r²SCAN": -46.4, "PBEsol": -49.6}, "axial_b_MHz": {"HSE06": -0.79, "DD-PBE0": -0.79, "r²SCAN": -1.11, "PBEsol": -0.91}, "principal_values_in_HSE06_MHz": [-46.9, -44.7, -44.4], "axis_of_b_in_HSE06": "0.21 0.70 -0.68", "quadrupole_coupling_eQVzz/h_MHz": {"HSE06": 23.1, "DD-PBE0": 23.3, "r²SCAN": 21.1, "PBEsol": 18.4}, "η_in_HSE06": 0.12}, {"nucleus": "¹⁷O", "count": 1, "place_Å": "1.62 2.10 -1.17", "from_the_nearest_atom_with_the_most_spin_Å": 2.66, "neighbours": "1 Be at 1.60 Å and 2 Ga at 1.83 to 1.94 Å", "spin_on_each_atom": {"HSE06": 0.023, "DD-PBE0": 0.021, "r²SCAN": 0.045, "PBEsol": 0.083}, "spin_in_its_sphere_in_HSE06": {"s": 0.001, "p": 0.021}, "isotropic_a_MHz": {"HSE06": -3.26, "DD-PBE0": -3.27, "r²SCAN": -5.96, "PBEsol": -4.4}, "core's_part_of_a_in_HSE06_MHz": 3.43, "axial_b_MHz": {"HSE06": -4.39, "DD-PBE0": -4.12, "r²SCAN": -7.68, "PBEsol": -13.0}, "principal_values_in_HSE06_MHz": [-12.0, 1.22, 1.03], "axis_of_b_in_HSE06": "0.13 0.43 0.89", "quadrupole_coupling_eQVzz/h_MHz": {"HSE06": 5.56, "DD-PBE0": 5.57, "r²SCAN": 5.04, "PBEsol": 4.38}, "η_in_HSE06": 0.43}, {"nucleus": "¹⁷O", "count": 1, "place_Å": "1.60 -0.63 -1.15", "from_the_nearest_atom_with_the_most_spin_Å": 2.67, "neighbours": "1 Be at 1.61 Å and 2 Ga at 1.83 to 1.95 Å", "spin_on_each_atom": {"HSE06": 0.02, "DD-PBE0": 0.019, "r²SCAN": 0.037, "PBEsol": 0.064}, "spin_in_its_sphere_in_HSE06": {"s": 0.001, "p": 0.018}, "isotropic_a_MHz": {"HSE06": -2.68, "DD-PBE0": -2.69, "r²SCAN": -4.67, "PBEsol": -3.15}, "core's_part_of_a_in_HSE06_MHz": 3.03, "axial_b_MHz": {"HSE06": -3.92, "DD-PBE0": -3.69, "r²SCAN": -6.46, "PBEsol": -10.1}, "principal_values_in_HSE06_MHz": [-10.5, 1.34, 1.14], "axis_of_b_in_HSE06": "0.13 -0.44 0.89", "quadrupole_coupling_eQVzz/h_MHz": {"HSE06": 5.52, "DD-PBE0": 5.53, "r²SCAN": 5.08, "PBEsol": 4.63}, "η_in_HSE06": 0.43}, {"nucleus": "⁶⁹Ga", "count": 1, "place_Å": "0.71 3.66 -1.46", "from_the_nearest_atom_with_the_most_spin_Å": 3.35, "neighbours": "4 O at 1.83 to 1.88 Å", "spin_on_each_atom": {"HSE06": 0.0, "DD-PBE0": 0.0, "r²SCAN": 0.0, "PBEsol": 0.0}, "isotropic_a_MHz": {"HSE06": -3.25, "DD-PBE0": -3.04, "r²SCAN": -7.31, "PBEsol": -11.5}, "axial_b_MHz": {"HSE06": 0.41, "DD-PBE0": 0.42, "r²SCAN": 0.38, "PBEsol": 0.28}, "principal_values_in_HSE06_MHz": [-3.77, -3.57, -2.42], "axis_of_b_in_HSE06": "0.16 0.83 0.53", "quadrupole_coupling_eQVzz/h_MHz": {"HSE06": 21.8, "DD-PBE0": 21.9, "r²SCAN": 21.2, "PBEsol": 20.9}, "η_in_HSE06": 0.21}], "agreement_between_methods": {"about": "Each is against HSE06. The overlap is 1 − Σ|s − s′|/Σ(|s| + |s′|) over all atoms, and is 1 where their spins are the same. The counts and the mean are over the shells above that have a principal value of 5 MHz or more in HSE06, and the mean is of the changes' sizes, in the principal value whose axis lies nearest to that of HSE06's largest. DD-PBE0 has nearly HSE06's share of exact exchange in this host, so their agreement is little test.", "DD-PBE0": {"overlap_of_the_atoms'_spins": 0.99, "shells_with_the_same_sign_of_a": "5 of 5", "same_strongest_shell": true, "mean_change_in_the_largest_principal_value_percent": 2}, "r²SCAN": {"overlap_of_the_atoms'_spins": 0.92, "shells_with_the_same_sign_of_a": "5 of 5", "same_strongest_shell": true, "mean_change_in_the_largest_principal_value_percent": 32}, "PBEsol": {"overlap_of_the_atoms'_spins": 0.76, "shells_with_the_same_sign_of_a": "5 of 5", "same_strongest_shell": true, "mean_change_in_the_largest_principal_value_percent": 65}}, "host_crystal": {"space_group": "C2/m", "primitive_cell_Å": ["0.0000 3.0398 0.0000", "-1.3888 0.0000 5.6410", "6.1283 -1.5199 0.0022"], "supercell_matrix": [[-2, -2, -1], [-4, 1, 0], [1, -1, -2]], "nearest_image_Å": 12.6}, "run_times": ["a rough start in PBEsol or PBEsol+U, an HSE06 relaxation, and the couplings in HSE06 and then in the three other methods, in VASP (170 atoms): 13,136 s on 32 vCPUs (Intel Xeon)."]}